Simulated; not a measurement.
{"formula": "CaMgGe2O6", "space_group": "C2/c", "property": "Raman spectrum", "method": {"name": "harmonic modes at Γ, from force constants, Born charges and Raman tensors by perturbation theory in r²SCAN, with Placzek's formula for a powder's areas at 532 nm and 300 K, off resonance", "program": "The DFT code, with our own scripts for the modes, their symmetries and their areas", "known_error": "In our tests on 40 insulators, half of 110 measured Raman lines were met within 1.4%, and nine in ten within 7%; the line of largest area was the one that is measured strongest in 8 of 10 crystals (whose spectra we took from memory), and no efficiency was set against a measured one."}, "notes": ["Strongest means of largest area. Widths aren't calculated, and a narrow line may stand taller.", "Only a few kinds of bond are examined in naming a mode's motion, so it may also stretch others.", "The remaining notes are on the crystal's structure and ground state.", "The gap in r²SCAN is typically 20 to 30% too narrow, by our tests."], "structure": {"cell": {"a": 10.124, "b": 8.95, "c": 5.432, "beta": 105.28}, "sites": [["Ca", "4e", 0, 0.1949, 0.25], ["Mg", "4e", 0, 0.5886, 0.25], ["Ge", "8f", 0.2156, 0.0991, 0.7727], ["O", "8f", 0.1081, 0.4089, 0.1333], ["O", "8f", 0.1355, 0.2633, 0.6591], ["O", "8f", 0.1411, 0.0286, 0.0144]], "relaxed_in": "r²SCAN", "starting_structure": "a calculated one from the Materials Cloud three-dimensional crystals database, as copied in the data set Massive Atomic Diversity"}, "values": {"lines_allowed_by_symmetry": 30, "strongest_line_cm-1": 845, "strongest_line_percent_of_area": 34, "strongest_line_efficiency_1e-9_per_cm_per_sr": 110, "total_efficiency_1e-9_per_cm_per_sr": 320, "lines": [{"frequency_cm-1": 95, "symmetry": "Ag", "area_percent_of_strongest": 9, "kinetic_energy_and_motion": "Ge 63%, O 37%"}, {"frequency_cm-1": 102, "symmetry": "Bg", "area_percent_of_strongest": 3, "kinetic_energy_and_motion": "Ge 59%, Ca 20%, O 20%"}, {"frequency_cm-1": 151, "symmetry": "Bg", "area_percent_of_strongest": "<1", "kinetic_energy_and_motion": "Ca 55%, O 39%"}, {"frequency_cm-1": 151, "symmetry": "Ag", "area_percent_of_strongest": 3, "kinetic_energy_and_motion": "Ge 50%, Ca 29%, O 21%"}, {"frequency_cm-1": 166, "symmetry": "Bg", "area_percent_of_strongest": 2, "kinetic_energy_and_motion": "Ca 41%, Ge 32%, O 25%"}, {"frequency_cm-1": 180, "symmetry": "Ag", "area_percent_of_strongest": 3, "kinetic_energy_and_motion": "O 70%, Ge 25%"}, {"frequency_cm-1": 190, "symmetry": "Bg", "area_percent_of_strongest": 6, "kinetic_energy_and_motion": "Ge 34%, O 25%, Ca 24%"}, {"frequency_cm-1": 197, "symmetry": "Ag", "area_percent_of_strongest": 5, "kinetic_energy_and_motion": "Ge 41%, O 28%, Ca 24%"}, {"frequency_cm-1": 252, "symmetry": "Bg", "area_percent_of_strongest": "<1", "kinetic_energy_and_motion": "Ge 39%, O 38%, Mg 18%"}, {"frequency_cm-1": 256, "symmetry": "Ag", "area_percent_of_strongest": 5, "kinetic_energy_and_motion": "Ca 35%, Ge 31%, O 30%"}, {"frequency_cm-1": 273, "symmetry": "Bg", "area_percent_of_strongest": 1, "kinetic_energy_and_motion": "O 62%, Ge 22%"}, {"frequency_cm-1": 295, "symmetry": "Bg", "area_percent_of_strongest": 2, "kinetic_energy_and_motion": "O 60%, Ca 29%"}, {"frequency_cm-1": 298, "symmetry": "Ag", "area_percent_of_strongest": 23, "kinetic_energy_and_motion": "O 93%"}, {"frequency_cm-1": 308, "symmetry": "Bg", "area_percent_of_strongest": 3, "kinetic_energy_and_motion": "Mg 42%, O 38%, Ge 15%"}, {"frequency_cm-1": 320, "symmetry": "Ag", "area_percent_of_strongest": 9, "kinetic_energy_and_motion": "Mg 55%, O 35%"}, {"frequency_cm-1": 341, "symmetry": "Bg", "area_percent_of_strongest": 8, "kinetic_energy_and_motion": "O 71%, Mg 20%"}, {"frequency_cm-1": 343, "symmetry": "Ag", "area_percent_of_strongest": 18, "kinetic_energy_and_motion": "O 74%, Mg 20%"}, {"frequency_cm-1": 396, "symmetry": "Ag", "area_percent_of_strongest": 2, "kinetic_energy_and_motion": "O 86%"}, {"frequency_cm-1": 408, "symmetry": "Bg", "area_percent_of_strongest": 3, "kinetic_energy_and_motion": "Mg 70%, O 25%"}, {"frequency_cm-1": 430, "symmetry": "Ag", "area_percent_of_strongest": "<1", "kinetic_energy_and_motion": "O 83%"}, {"frequency_cm-1": 430, "symmetry": "Bg", "area_percent_of_strongest": 5, "kinetic_energy_and_motion": "O 71%"}, {"frequency_cm-1": 457, "symmetry": "Bg", "area_percent_of_strongest": 3, "kinetic_energy_and_motion": "O 90%"}, {"frequency_cm-1": 516, "symmetry": "Bg", "area_percent_of_strongest": "<1", "kinetic_energy_and_motion": "O 70%, Ge 28%"}, {"frequency_cm-1": 548, "symmetry": "Ag", "area_percent_of_strongest": 57, "kinetic_energy_and_motion": "O 80%, Ge 17%"}, {"frequency_cm-1": 718, "symmetry": "Ag", "area_percent_of_strongest": 4, "kinetic_energy_and_motion": "O 92%; stretches Ge–O"}, {"frequency_cm-1": 761, "symmetry": "Bg", "area_percent_of_strongest": 2, "kinetic_energy_and_motion": "O 88%; stretches Ge–O"}, {"frequency_cm-1": 816, "symmetry": "Ag", "area_percent_of_strongest": 14, "kinetic_energy_and_motion": "O 81%, Ge 19%; stretches Ge–O"}, {"frequency_cm-1": 822, "symmetry": "Bg", "area_percent_of_strongest": 1, "kinetic_energy_and_motion": "O 86%; stretches Ge–O"}, {"frequency_cm-1": 845, "symmetry": "Ag", "area_percent_of_strongest": 100, "kinetic_energy_and_motion": "O 91%; stretches Ge–O"}, {"frequency_cm-1": 851, "symmetry": "Bg", "area_percent_of_strongest": "<1", "kinetic_energy_and_motion": "O 93%; stretches Ge–O"}], "optical_modes_by_where_symmetry_allows_them": {"Raman": "14Ag + 16Bg", "infrared": "13Au + 14Bu"}, "mean_electronic_permittivity": 3.2}, "ground_state": {"method": "r²SCAN", "program": "dft", "energy_above_hull_meV_per_atom": 0, "magnetic_order": "none"}, "notes_on_the_results": {"notes": ["In the vibration at 845 cm⁻¹, with the largest move of an atom taken as 0.1 Å, the first-order changes of length include −0.02 to +0.11 Å for Ge–O (1.71 to 1.81 Å long, and changing most at 1.72), −0.06 to −0.05 Å for Mg–O (2.06 to 2.13 Å long, and changing most at 2.06) and −0.03 to 0.00 Å for Ca–O (2.36 to 2.65 Å long, and changing most at 2.37).", "For the three strongest lines, the sites with at least 15% of the kinetic energy are: O1 (60%) and O2 (30%) in the Ag line at 845 cm⁻¹; O3 (70%) and Ge (17%) in the Ag line at 548 cm⁻¹; O2 (66%) and O1 (21%) in the Ag line at 298 cm⁻¹. An element's sites are numbered in the structure's order.", "A separate calculation of its harmonic spectrum, by frozen waves, found no imaginary mode at its own wavevectors."]}, "run_times": {"this_property": ["r²SCAN DFPT Γ-point phonons, permittivity and Born charges with their ground state (20 atoms, 48 k-points, further k-points of its own for the field's response): 53 s on 16 vCPUs (Intel Xeon).", "r²SCAN DFPT Raman tensors and χ⁽²⁾ with their ground state (20 atoms, 3×3×3 k-mesh, 80-point k-mesh for the density and further k-points of its own for the field's response): 85 s on 16 vCPUs (AMD EPYC).", "Together these used 37 vCPU-minutes."]}}